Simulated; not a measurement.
{"formula": "MgCr2SnSe6", "space_group": "R3", "property": "relaxed structure and formation energy", "method": {"name": "r²SCAN", "program": "dft", "known_error": "On compounds other than oxides and halides in our tests, it missed measured formation enthalpies by 0.06 eV per atom and volumes by 1.6% on average. Its competing phases and elements may have used any of our builds. Put on one zero, their energies agreed within 0.13 meV per atom in nine of ten, but about one magnetic run in fifty ended in another state."}, "notes": ["A learned potential took the relaxation's first steps, and DFT finished it. No distortion of lower symmetry was looked for, except any that an order of spins or orbitals brings, so the crystal may be unstable against one.", "The values with spin–orbit coupling rest on a further run, with no atom moved and the spins started along c. All the others leave it out.", "The hull is built from a list of measured and predicted phases of these elements, in the same method. Most of those were relaxed by a learned potential and then loosely by DFT, which in a few left the potential's cell as it was.", "In our tests the cohesive energies of 22 transition metals missed by 0.4 eV per atom on average, and a compound carries its elements' errors in proportion.", "A label such as Cr1 counts that element's sites, in the structure's order.", "Our list of phases has no other structure of this formula, so none was compared.", "With spin–orbit coupling a gap in r²SCAN is usually too narrow, so it needn't be nearer the real one than the gap without.", "r²SCAN can choose the wrong magnetic order, or give one to a crystal that really has none."], "caution": "Some of these results are doubtful; see the notes after them.", "structure": {"cell": {"a": 6.59, "c": 17.684}, "sites": [["Mg", "3a", 0, 0, 0], ["Cr", "3a", 0, 0, 0.2018], ["Cr", "3a", 0, 0, 0.7013], ["Sn", "3a", 0, 0, 0.5048], ["Se", "9b", 0.0403, 0.3481, 0.2746], ["Se", "9b", 0.0426, 0.6879, 0.7731]], "relaxed_in": "r²SCAN", "before_relaxation": {"source": "a calculated one from the Alexandria database", "space_group": "R3", "cell": {"a": 6.631, "c": 17.714}, "sites": [["Mg", "3a", 0, 0, 0], ["Cr", "3a", 0, 0, 0.2051], ["Cr", "3a", 0, 0, 0.7045], ["Sn", "3a", 0, 0, 0.5057], ["Se", "9b", 0.0432, 0.3471, 0.2772], ["Se", "9b", 0.0483, 0.6923, 0.7749]]}}, "values": {"formation_energy_eV_per_atom": -0.768, "energy_above_hull_meV_per_atom": 82, "cohesive_energy_eV_per_atom": 3.48, "band_gap_eV": 0.6, "gap_is_direct": false, "least_direct_gap_eV": 0.72, "density_g_per_cm3": 5.4, "volume_Å3_per_atom": 22.17, "magnetic_order": "ferromagnetic", "kind_of_order_is_decided_in_this_method": true, "net_moment_μB_per_formula_unit": 6.0, "formation_energy_with_spin_orbit_eV_per_atom": -0.766, "band_gap_with_spin_orbit_eV": 0.49, "dimensions_of_bonding": 3, "is_polar": true, "nearest_neighbours_Å": {"Cr–Se": 2.53, "Mg–Se": 2.63, "Sn–Se": 2.67}, "neighbours": {"Mg": "6 Se (3 at 2.63 and 3 at 2.74 Å) [MgSe₆ octahedron, angles 78 to 105°]", "Cr1": "6 Se (3 at 2.53 and 3 at 2.61 Å) [CrSe₆ octahedron, angles 83 to 96°]", "Cr2": "6 Se (3 at 2.55 and 3 at 2.61 Å) [CrSe₆ octahedron, angles 84 to 97°]", "Sn": "6 Se (3 at 2.67 and 3 at 2.72 Å) [SnSe₆ octahedron, angles 80 to 103°]", "Se1": "2 Cr at 2.53 and 2.61 Å, 1 Mg at 2.63 Å and 1 Sn at 2.72 Å", "Se2": "2 Cr at 2.55 and 2.61 Å, 1 Sn at 2.67 Å and 1 Mg at 2.74 Å"}, "shortest_distances_of_other_pairs_Å": {"Cr–Sn": 3.48, "Mg–Cr": 3.57}, "lowest_mixture_of_other_formulas": [{"formula": "MgCr2Se4", "space_group": "Fd-3m", "share_of_atoms": 0.7, "formation_energy_eV_per_atom": -1.033, "structure_is_from": "the Materials Project"}, {"formula": "SnSe2", "space_group": "P-3m1", "share_of_atoms": 0.3, "formation_energy_eV_per_atom": -0.426, "structure_is_from": "the Materials Project"}], "energy_above_that_mixture_meV_per_atom": 82}, "notes_on_the_results": {"notes": ["Through its 6 Se, Mg shares a face with 1 Cr, edges with 3 Cr, and corners with 3 Cr and 6 Sn. Through its 6 Se, Cr1 shares a face with 1 Mg, edges with 3 Sn, and corners with 3 Mg and 6 Cr (Cr–Se–Cr 138 to 139°). Through its 6 Se, Cr2 shares a face with 1 Sn, edges with 3 Mg, and corners with 6 Cr (Cr–Se–Cr 138 to 139°) and 3 Sn. Through its 6 Se, Sn shares a face with 1 Cr, edges with 3 Cr, and corners with 6 Mg and 3 Cr.", "The formation energy is relative to hcp Mg, antiferromagnetic bcc Cr, grey Sn and trigonal Se.", "The band gap is indirect, from a point near k = (0.04, 0.01, 0) to the zone-boundary point k = (0, 0.5, 1). Both edges of the gap belong to the majority spin. The least direct gap within one spin lies at a point near k = (0, 0.49, 0.85). Here k is in the reciprocal axes of the conventional cell.", "Without a U, the gap in r²SCAN of a compound with moments on an open d shell can be several times too narrow."]}, "run_times": {"relaxation_and_ground_state": ["The learned potential PET-OMat, first guess at the structure, which DFT may not use (10 atoms): 12 s on 4 vCPUs (AMD EPYC).", "r²SCAN single point, 6 runs (10 atoms): from 12 s (98 k-points, light settings) to 21 s (128 k-points, spin-polarised, light settings) on 4 vCPUs (AMD EPYC), summing to 1.7 min.", "r²SCAN single point, 11 runs (spin-polarised): from 8 s (20 atoms, 49 k-points, light settings) to 2.1 min (40 atoms, 64 k-points) on 16 vCPUs (AMD EPYC), summing to 6.0 min.", "r²SCAN relaxation, 2 runs (spin-polarised, 5 steps): 14 s (10 atoms, 98 k-points) and 38 s (20 atoms, 48 k-points) on 16 vCPUs (AMD EPYC).", "r²SCAN single point with band energies, 3 runs (10 atoms, 256 k-points, spin-polarised): from 20 s (bands at 41 k-points) to 24 s (bands at 90 k-points) on 16 vCPUs (AMD EPYC), summing to 66 s.", "r²SCAN single point with band energies (10 atoms, 4×4×4 k-mesh, bands at 18 k-points, spin-polarised): 24 s on 4 vCPUs (AMD EPYC).", "r²SCAN+SOC single point with band energies, 2 runs (10 atoms, 4×4×4 k-mesh): 21 s (bands at 18 k-points) and 28 s (with a search for the band edges over many further k-points) on 16 vCPUs.", "Together these used 2.5 vCPU-hours."]}}